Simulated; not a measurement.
{"series": "Responses to fields and strains: HfO2 with 2 X on cation sites and 1 anion vacancy, in a cell of 32 formula units, with the dopants filling adjacent cation planes in turn, normal to the polar phase's b axis, stress-free", "what_changes": "the element X", "about": "These values are gathered from the members' own records, and the series may have further members that aren't given here. A pair of members is compared in the methods that have both. The methods disagree on it if two put it in opposite orders, each by more than any stated margin, and it's otherwise too close to tell if one is within that margin. Signs are counted likewise. A percentage is null where the mean size is within the margin. Agreement between methods doesn't show that they're right.", "quantities": [{"quantity": "the polar phase's mean static permittivity", "methods_and_checks": ["DFT, for one domain at 0 K, from structures that the learned potential PET-MAD proposed. Each functional has its own relaxations. Against measurements, the static permittivity of stress-free cells in r²SCAN+rVV10 had errors of −31 to +145% (8 values) in HfO2 and its alloys and −11 to +27% (6 values) in ZrO2 and its alloys."], "members": [{"member": "Al", "r²SCAN+rVV10": 21.7, "r²SCAN": 22.5, "PBEsol": 23.0, "LDA": 21.7, "HSE06": 21.8}, {"member": "Y", "r²SCAN+rVV10": 21.3, "r²SCAN": 22.1, "PBEsol": 22.6, "LDA": 21.4, "HSE06": 21.3}, {"member": "La", "r²SCAN+rVV10": 22.5, "r²SCAN": 23.3, "PBEsol": 24.0, "LDA": 22.7, "HSE06": 22.5}], "agreement": {"margin": 0.2, "all methods": {"on_each_member's_sign": {"agree": 3, "disagree": 0}, "on_each_pair's_order": {"agree": 3, "disagree": 0}}, "r²SCAN against r²SCAN+rVV10": {"on_each_member's_sign": {"agree": 3, "disagree": 0}, "on_each_pair's_order": {"agree": 3, "disagree": 0}, "mean_difference": 0.8, "mean_absolute_difference_as_percent_of_the_mean_size": 3.7, "mean_absolute_difference_in_changes_between_members_as_percent_of_their_mean_size": 0.0}, "PBEsol against r²SCAN+rVV10": {"on_each_member's_sign": {"agree": 3, "disagree": 0}, "on_each_pair's_order": {"agree": 3, "disagree": 0}, "mean_difference": 1.37, "mean_absolute_difference_as_percent_of_the_mean_size": 6.3, "mean_absolute_difference_in_changes_between_members_as_percent_of_their_mean_size": 16.7}, "LDA against r²SCAN+rVV10": {"on_each_member's_sign": {"agree": 3, "disagree": 0}, "on_each_pair's_order": {"agree": 3, "disagree": 0}, "mean_difference": 0.1, "mean_absolute_difference_as_percent_of_the_mean_size": 0.5, "mean_absolute_difference_in_changes_between_members_as_percent_of_their_mean_size": 16.7}, "HSE06 against r²SCAN+rVV10": {"on_each_member's_sign": {"agree": 3, "disagree": 0}, "on_each_pair's_order": {"agree": 3, "disagree": 0}, "mean_difference": 0.0333, "mean_absolute_difference_as_percent_of_the_mean_size": 0.2, "mean_absolute_difference_in_changes_between_members_as_percent_of_their_mean_size": 8.3}}}, {"quantity": "the polar phase's e33, in C/m²", "methods_and_checks": ["DFT, for one domain at 0 K, from structures that the learned potential PET-MAD proposed. Each functional has its own relaxations. Signs are for an axis along the polarisation, as counted from the fluorite structure. This quantity wasn't checked against measurements in HfO2 or ZrO2."], "members": [{"member": "Al", "r²SCAN+rVV10": -1.62, "r²SCAN": -1.58, "PBEsol": -1.59, "LDA": -1.65, "HSE06": -1.65}, {"member": "Y", "r²SCAN+rVV10": -1.53, "r²SCAN": -1.4, "PBEsol": -1.44, "LDA": -1.59, "HSE06": -1.4}, {"member": "La", "r²SCAN+rVV10": -1.7, "r²SCAN": -1.54, "PBEsol": -1.6, "LDA": -1.84, "HSE06": -1.56}], "agreement": {"margin": 0.015, "all methods": {"on_each_member's_sign": {"agree": 3, "disagree": 0}, "on_each_pair's_order": {"agree": 2, "disagree": 1}}, "r²SCAN against r²SCAN+rVV10": {"on_each_member's_sign": {"agree": 3, "disagree": 0}, "on_each_pair's_order": {"agree": 2, "disagree": 1}, "mean_difference": 0.11, "mean_absolute_difference_as_percent_of_the_mean_size": 6.8, "mean_absolute_difference_in_changes_between_members_as_percent_of_their_mean_size": 70.6}, "PBEsol against r²SCAN+rVV10": {"on_each_member's_sign": {"agree": 3, "disagree": 0}, "on_each_pair's_order": {"agree": 2, "disagree": 0, "too_close_to_tell": 1}, "mean_difference": 0.0733, "mean_absolute_difference_as_percent_of_the_mean_size": 4.5, "mean_absolute_difference_in_changes_between_members_as_percent_of_their_mean_size": 41.2}, "LDA against r²SCAN+rVV10": {"on_each_member's_sign": {"agree": 3, "disagree": 0}, "on_each_pair's_order": {"agree": 3, "disagree": 0}, "mean_difference": -0.0767, "mean_absolute_difference_as_percent_of_the_mean_size": 4.7, "mean_absolute_difference_in_changes_between_members_as_percent_of_their_mean_size": 64.7}, "HSE06 against r²SCAN+rVV10": {"on_each_member's_sign": {"agree": 3, "disagree": 0}, "on_each_pair's_order": {"agree": 2, "disagree": 1}, "mean_difference": 0.08, "mean_absolute_difference_as_percent_of_the_mean_size": 6.2, "mean_absolute_difference_in_changes_between_members_as_percent_of_their_mean_size": 100.0}}}, {"quantity": "the polar phase's d33 with its plane clamped, in pm/V", "methods_and_checks": ["DFT, for one domain at 0 K, from structures that the learned potential PET-MAD proposed. Each functional has its own relaxations. Signs are for an axis along the polarisation, as counted from the fluorite structure. This quantity wasn't checked against measurements in HfO2 or ZrO2."], "members": [{"member": "Al", "r²SCAN+rVV10": -4.19, "r²SCAN": -4.27, "PBEsol": -4.3, "LDA": -4.17, "HSE06": -4.56}, {"member": "Y", "r²SCAN+rVV10": -3.99, "r²SCAN": -3.63, "PBEsol": -3.9, "LDA": -4.18, "HSE06": -3.56}, {"member": "La", "r²SCAN+rVV10": -4.61, "r²SCAN": -4.11, "PBEsol": -4.49, "LDA": -5.08, "HSE06": -4.12}], "agreement": {"margin": 0.05, "all methods": {"on_each_member's_sign": {"agree": 3, "disagree": 0}, "on_each_pair's_order": {"agree": 1, "disagree": 1, "too_close_to_tell": 1}}, "r²SCAN against r²SCAN+rVV10": {"on_each_member's_sign": {"agree": 3, "disagree": 0}, "on_each_pair's_order": {"agree": 2, "disagree": 1}, "mean_difference": 0.26, "mean_absolute_difference_as_percent_of_the_mean_size": 7.3, "mean_absolute_difference_in_changes_between_members_as_percent_of_their_mean_size": 93.5}, "PBEsol against r²SCAN+rVV10": {"on_each_member's_sign": {"agree": 3, "disagree": 0}, "on_each_pair's_order": {"agree": 3, "disagree": 0}, "mean_difference": 0.0333, "mean_absolute_difference_as_percent_of_the_mean_size": 2.5, "mean_absolute_difference_in_changes_between_members_as_percent_of_their_mean_size": 37.1}, "LDA against r²SCAN+rVV10": {"on_each_member's_sign": {"agree": 3, "disagree": 0}, "on_each_pair's_order": {"agree": 2, "disagree": 0, "too_close_to_tell": 1}, "mean_difference": -0.213, "mean_absolute_difference_as_percent_of_the_mean_size": 5.3, "mean_absolute_difference_in_changes_between_members_as_percent_of_their_mean_size": 79.0}, "HSE06 against r²SCAN+rVV10": {"on_each_member's_sign": {"agree": 3, "disagree": 0}, "on_each_pair's_order": {"agree": 2, "disagree": 1}, "mean_difference": 0.183, "mean_absolute_difference_as_percent_of_the_mean_size": 10.1, "mean_absolute_difference_in_changes_between_members_as_percent_of_their_mean_size": 138.7}}}, {"quantity": "the tetragonal phase's mean static permittivity", "methods_and_checks": ["DFT, for one domain at 0 K, from structures that the learned potential PET-MAD proposed. Each functional has its own relaxations. Against measurements, the static permittivity of stress-free cells in r²SCAN+rVV10 had errors of −31 to +145% (8 values) in HfO2 and its alloys and −11 to +27% (6 values) in ZrO2 and its alloys."], "members": [{"member": "Al", "note": "In r²SCAN, PBEsol and HSE06 the tetragonal cell has distorted with the cell's own period, and only 65 to 72% of the Hf and Zr that could have eight bonds keep them. That can halve its permittivity. The other methods are in a less distorted form. In r²SCAN+rVV10 the tetragonal cell would deform if it were wholly free, so its permittivity is only that of a held cell. The other methods weren't tested for that. The tetragonal phase's ions don't respond linearly to fields of ±1 MV/cm in r²SCAN+rVV10, so its linear values may hold only for much smaller ones.", "PBEsol": 41.5, "LDA": 42.8, "HSE06": 34.9}, {"member": "Y", "note": "In every method the tetragonal cell has distorted with the cell's own period, and only 46 to 72% of the Hf and Zr that could have eight bonds keep them. That can halve its permittivity. In r²SCAN+rVV10 the tetragonal cell would deform if it were wholly free, so its permittivity is only that of a held cell. The other methods weren't tested for that. The tetragonal phase's atoms moved further after its cell was relaxed, which leaves a stress of 0.4 GPa in PBEsol.", "PBEsol": 44.3, "LDA": 48.2, "HSE06": 55.6}, {"member": "La", "note": "In every method the tetragonal cell has distorted with the cell's own period, and only 19 to 38% of the Hf and Zr that could have eight bonds keep them. That can halve its permittivity.", "r²SCAN+rVV10": 30.6, "r²SCAN": 28.3, "PBEsol": 31.7, "LDA": 28.8, "HSE06": 27.9}]}, {"quantity": "the monoclinic phase's mean static permittivity", "methods_and_checks": ["DFT, for one domain at 0 K, from structures that the learned potential PET-MAD proposed. Each functional has its own relaxations. Against measurements, the static permittivity of stress-free cells in r²SCAN+rVV10 had errors of −31 to +145% (8 values) in HfO2 and its alloys and −11 to +27% (6 values) in ZrO2 and its alloys."], "members": [{"member": "Al", "r²SCAN+rVV10": 17.5, "r²SCAN": 17.6, "PBEsol": 18.4, "LDA": 17.4, "HSE06": 16.9}, {"member": "Y", "r²SCAN+rVV10": 17.2, "r²SCAN": 17.6, "PBEsol": 18.1, "LDA": 17.3, "HSE06": 16.9}, {"member": "La", "r²SCAN+rVV10": 18.2, "r²SCAN": 18.6, "PBEsol": 19.1, "LDA": 18.2, "HSE06": 17.9}], "agreement": {"margin": 0.2, "all methods": {"on_each_member's_sign": {"agree": 3, "disagree": 0}, "on_each_pair's_order": {"agree": 2, "disagree": 0, "too_close_to_tell": 1}}, "r²SCAN against r²SCAN+rVV10": {"on_each_member's_sign": {"agree": 3, "disagree": 0}, "on_each_pair's_order": {"agree": 2, "disagree": 0, "too_close_to_tell": 1}, "mean_difference": 0.3, "mean_absolute_difference_as_percent_of_the_mean_size": 1.7, "mean_absolute_difference_in_changes_between_members_as_percent_of_their_mean_size": 30.0}, "PBEsol against r²SCAN+rVV10": {"on_each_member's_sign": {"agree": 3, "disagree": 0}, "on_each_pair's_order": {"agree": 3, "disagree": 0}, "mean_difference": 0.9, "mean_absolute_difference_as_percent_of_the_mean_size": 5.1, "mean_absolute_difference_in_changes_between_members_as_percent_of_their_mean_size": 0.0}, "LDA against r²SCAN+rVV10": {"on_each_member's_sign": {"agree": 3, "disagree": 0}, "on_each_pair's_order": {"agree": 2, "disagree": 0, "too_close_to_tell": 1}, "mean_difference": 0.0, "mean_absolute_difference_as_percent_of_the_mean_size": 0.4, "mean_absolute_difference_in_changes_between_members_as_percent_of_their_mean_size": 20.0}, "HSE06 against r²SCAN+rVV10": {"on_each_member's_sign": {"agree": 3, "disagree": 0}, "on_each_pair's_order": {"agree": 2, "disagree": 0, "too_close_to_tell": 1}, "mean_difference": -0.4, "mean_absolute_difference_as_percent_of_the_mean_size": 2.3, "mean_absolute_difference_in_changes_between_members_as_percent_of_their_mean_size": 30.0}}}]}